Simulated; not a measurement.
{"formula": "Na5AcO4", "space_group": "C2/m", "property": "effective masses", "method": {"name": "r²SCAN without spin–orbit coupling or phonons, as the bare bands' conductivity masses, averaged over each edge's carriers at 300 K", "program": "The DFT code and BoltzTraP2 26.3.1", "known_error": "In our tests against HSE06 with spin–orbit coupling, r²SCAN's mean masses were 8% off for the electrons of 12 semiconductors and 13% off for the holes of nine, which were mostly too light."}, "notes": ["A carrier's mass is the harmonic mean over directions.", "The distance to the next band is the least at one k-point, among the states within 0.1 eV of the edge.", "Spin–orbit coupling on its heavy atoms can change the masses markedly.", "Values are capped at 50 mₑ. A heavier mass is only rough, and the interpolation's noise can make it far too light.", "Coordinates of k are in the reciprocal axes of the conventional cell.", "The remaining notes are on the crystal's structure and ground state.", "The gap in r²SCAN is typically 20 to 30% too narrow, by our tests."], "structure": {"cell": {"a": 12.507, "b": 3.743, "c": 6.409, "beta": 102.06}, "sites": [["Na", "2a", 0, 0, 0], ["Na", "4i", 0.2648, 0, 0.3367], ["Na", "4i", 0.3329, 0, 0.9634], ["Ac", "2c", 0, 0, 0.5], ["O", "4i", 0.1467, 0, 0.8297], ["O", "4i", 0.3968, 0, 0.6568]], "relaxed_in": "r²SCAN", "starting_structure": "a calculated one from the Alexandria database"}, "values": {"electron_mass_mₑ": 0.38, "electron_masses_by_direction_mₑ": {"along b": 0.35, "at 17° from c": 0.38, "at 17° from the normal to the bc plane": 0.41}, "electron_density_of_states_mass_mₑ": 0.38, "effective_density_of_conduction_states_at_300_K_per_cm3": 5.8e+18, "conduction_bottom_at": "Γ", "distance_to_the_next_conduction_band_eV": 2.13, "hole_mass_mₑ": 1.8, "hole_masses_by_direction_mₑ": {"at 23° from [101]": 0.61, "along b": 15, "at 14° from [10−1]": "over 50"}, "hole_density_of_states_mass_mₑ": 11, "effective_density_of_valence_states_at_300_K_per_cm3": 9.2e+20, "valence_top_at": "near k = (0.48, 0.15, −0.25)", "distance_to_the_next_valence_band_eV": 0.29}, "ground_state": {"method": "r²SCAN", "program": "dft", "energy_above_hull_meV_per_atom": 63, "magnetic_order": "none"}, "notes_on_the_results": {"notes": ["The valence band comes within 0.02 eV of its top at Γ too.", "Holes, whose edge lies at a point near k = (0.48, 0.15, −0.25): 0.61 mₑ at 23° from [101], 15.3 along b and 480 at 14° from [10−1], with a harmonic mean of 1.76. Their band comes within 0.02 eV of that edge at Γ, where the gap counts as direct. Their density-of-states mass, with all bands and valleys, is 11.1 mₑ. At the edge's own wavevector, the next band lies 0.57 eV lower. Among the states within 0.1 eV of the edge, that vertical distance falls to about 0.29 eV."]}, "run_times": {"this_property": ["r²SCAN single point with band energies, 2 runs (10 atoms, 72 k-points): 13 s (bands at 1 k-point) and 35 s (bands at 113 k-points) on 4 vCPUs (Intel Xeon).", "r²SCAN single point with band energies, 4 runs (10 atoms, 72 k-points): from 11 s (bands at 320 k-points) to 15 s (bands at 260 k-points) on 16 vCPUs (Intel Xeon), summing to 52 s.", "BoltzTraP2, band interpolation and Boltzmann transport (10 atoms, 4 bands, 633 irreducible k-points): 9 s on 4 vCPUs (AMD EPYC).", "Together these used 18 vCPU-minutes."]}}